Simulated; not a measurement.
{"formula": "Ba3CeRu2O9", "space_group": "P6_3/mmc", "property": "lattice thermal conductivity", "of": {"temperature_K": 300}, "method": {"name": "harmonic phonons by finite displacements in r²SCAN", "program": "Our DFT code for the forces and phonopy 4.13 for the interpolation, with our own scripts for the force constants and sums", "known_error": "In our tests of r²SCAN, 11 of 136 crystals with a measured structure had an imaginary mode, and in 7 crystals whose lowest mode was at 20i to 73i cm⁻¹, VASP's lay within 9 cm⁻¹ of it."}, "notes": ["The modes are counted in a larger cell than the crystal's primitive one, and each wave holds several of the crystal's own. So Γ, the zone's boundary and a wave that doubles the cell are here the larger cell's, and no frequency counts as the crystal's value at one of those.", "The remaining notes are on the crystal's structure and ground state.", "r²SCAN can choose the wrong magnetic order, or give one to a crystal that really has none."], "caution": "Some of these results are doubtful; see the notes after them.", "values": {"conductivity_W_per_m_K": null}, "structure": {"cell": {"a": 5.907, "c": 14.654}, "sites": [["Ba", "2b", 0, 0, 0.25], ["Ba", "4f", "1/3", "2/3", 0.1002], ["Ce", "2a", 0, 0, 0], ["Ru", "4f", "1/3", "2/3", 0.6658], ["O", "6h", 0.5096, 0.0192, 0.25], ["O", "12k", 0.1756, 0.3512, 0.5886]], "relaxed_in": "r²SCAN", "starting_structure": "a measured one from the Crystallography Open Database"}, "ground_state": {"method": "r²SCAN", "program": "our DFT code", "energy_above_hull_meV_per_atom": 0, "magnetic_order": "antiferromagnetic", "kind_of_order_is_decided_in_this_method": false}, "notes_on_the_results": {"notes": ["No conductivity was calculated, since the Boltzmann equation needs every phonon to be real.", "With so small a gap the electrons are smeared by 0.15 eV, as a metal's are, which can put some of them across it.", "There are imaginary modes at 5 of the 8 wavevectors that were calculated. The lowest calculated mode is 507i cm⁻¹ at Γ. It has 93% of its kinetic energy on O. O moves furthest. So the crystal, as calculated, would distort at 0 K.", "In a magnet with a gap, an imaginary mode of over half the spectrum's highest frequency may mean that the electrons' calculated state is itself unstable, or nearly so, to another order of charges or orbitals. Its size may then be far off, and it needn't show that the real crystal distorts.", "The remaining notes are on the crystal's structure and ground state.", "The magnetic order is undecided, since the lowest states are too close to rank with confidence.", "A distortion to a lower symmetry shifts atoms by up to 0.05 Å, which is averaged out in the structure that is given.", "Without a U, the gap in r²SCAN of a compound with moments on an open d shell can be several times too narrow.", "The ground state leaves out spin–orbit coupling, which is strong on Ru, and can change or remove the moments, and with them the order and any gap."]}, "run_times": {"this_property": ["Our DFT code, r²SCAN single point, 54 runs (60 atoms, 64 k-points, spin-polarised): 8.8 to 41 min each on 16 vCPUs (AMD EPYC), summing to 28 h.", "Our DFT code, r²SCAN single point, 175 runs (spin-polarised): from 14 min (60 atoms, 64 k-points) to 1.7 h (120 atoms, 32 k-points) on 32 vCPUs, summing to 138 h.", "phonopy, phonon spectrum and thermal properties from given force constants (60 atoms): 5 s on 4 vCPUs (AMD EPYC).", "phonopy, phonon density of states from given force constants (60 atoms): 3 s on 4 vCPUs (AMD EPYC).", "Together these used 4855 vCPU-hours."]}}